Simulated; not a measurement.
{"formula": "Ga3AlP4", "space_group": "P-43m", "property": "a dopant's or impurity's charge states, levels and formation energy", "of": {"defect": "Au on Ga's site"}, "series": ["Guests on Ga's site in Ga3AlP4 (P-43m)", "Au on Ga's site in different crystals"], "results": {"r²SCAN": {"method": {"name": "r²SCAN supercell at one k-point, searched from several starting structures in PBEsol, corrected for its size, and set against HSE06's band edges, with the energies of the states that are stable or nearly so from a larger supercell of 96 atoms", "program": "VASP 6.6.1 for the supercells and the alignment of the band edges, and our DFT code for the host's permittivities, gap in HSE06 and competing phases, with our own scripts for the search, the relaxations and the size correction", "known_error": "As it's run here, against 33 measured levels of 4d and 5d metals on a site (21 in Si or Ge), this method was 0.18 eV off on average, or 14% of the gap (35% at worst), and mostly too high, where guessing mid-gap is 26% off. Any that it didn't find in the gap (5) count as at its edge. That passed our mark. The tests of the method as it's run here weren't blind: the calculation, and our rules for which values count, were refined after results on those cases had been seen, though nothing was fitted to them. Formation energies were checked only for 8 interstitial 3d metals in Si, and were 0.43 eV (16%) from measured ones on average, and mostly too low.", "formation_energies": "They are VASP's, all raised by 0.02 eV, which is our DFT code's difference from it on single points at a charge of −1, each with its own elements. That is because VASP's PAW files here are lighter."}, "values": {"host_band_gap_in_HSE06_eV": 2.29, "stable_charges": [1, 0, -1, -2], "transition_levels": [{"charges": "+1/0", "above_valence_band_eV": 0.16, "below_conduction_band_eV": 2.12}, {"charges": "0/-1", "above_valence_band_eV": 0.76, "below_conduction_band_eV": 1.52}, {"charges": "-1/-2", "above_valence_band_eV": 1.27, "below_conduction_band_eV": 1.02}], "formation_energy_with_fermi_level_at_valence_band_top_eV": {"+2": 2.45, "+1": 1.73, "0": 1.9, "-1": 2.66, "-2": 3.93}, "formation_energy_with_fermi_level_in_mid_gap_eV": 1.52, "growth_for_these_energies": {"favours_the_defect": "most", "chemical_potentials_from_elements_at_0_K_eV": {"Au": 0.0, "Ga": -0.74}, "in_equilibrium_with": ["solid AuP from Alexandria", "solid GaP from the Materials Project"]}, "unpaired_electrons": {"+1": null, "0": null, "-1": 1, "-2": 0}, "capture_of_a_carrier": {"charge_before": -2, "captures": "hole", "zero_phonon_line_eV": 1.27, "relaxation_energy_eV": 0.17, "mean_phonon_energy_meV": 29, "huang_rhys_factor": 5.9, "classical_barrier_to_nonradiative_capture_eV": 1.75, "emission_peak_if_radiative_eV": 1.1, "emission_width_at_300_K_eV": 0.23}}, "bader_charges": {"method": "Bader's partition of r²SCAN's density in our DFT code, on VASP's structures and spins, in units of e. They are usually much smaller than formal charges.", "by_the_cell's_charge": {"+1": {"guest": -0.1, "atom_that_it_replaces": 0.92, "nearest_neighbours": [{"element": "P", "count": 4, "mean_charge": -0.92, "in_the_perfect_crystal": -1.24}]}, "0": {"guest": -0.14, "atom_that_it_replaces": 0.92, "nearest_neighbours": [{"element": "P", "count": 4, "mean_charge": -1.0, "in_the_perfect_crystal": -1.24}]}, "−1": {"guest": -0.19, "atom_that_it_replaces": 0.92, "nearest_neighbours": [{"element": "P", "count": 4, "mean_charge": -1.07, "in_the_perfect_crystal": -1.24}]}, "−2": {"guest": -0.26, "atom_that_it_replaces": 0.92, "nearest_neighbours": [{"element": "P", "count": 4, "mean_charge": -1.14, "in_the_perfect_crystal": -1.24}]}}}, "second_code": {"method": "Our DFT code repeated the stable states in r²SCAN as single points on VASP's structures and spins, with its own PAW files and its own energies of the elements. It then searched each for a lower electronic state, with the spin free and the atoms held. The structures, the band edges, any change in a larger supercell and any hydrogen-like estimate are taken from the first calculation, so those aren't checked.", "levels_above_valence_band": {"(+1/0)": {"VASP_eV": 0.16, "dft_eV": 0.17, "difference_as_percent_of_the_gap": 0.1}, "(0/−1)": {"VASP_eV": 0.76, "dft_eV": 0.76, "difference_as_percent_of_the_gap": -0.3}, "(−1/−2)": {"VASP_eV": 1.27, "dft_eV": 1.26, "difference_as_percent_of_the_gap": -0.3}}, "formation_energy_from_the_elements_in_mid_gap": {"VASP_eV": 2.23, "dft_eV": 2.25, "difference_as_percent": 0.9}, "search_by_charge": {"+1": "It found no state more than 0.05 eV lower.", "0": "It found no state more than 0.05 eV lower.", "−1": "It found no state more than 0.05 eV lower.", "−2": "It found no state more than 0.05 eV lower."}}, "g0w0": {"method": "Our DFT code ran G₀W₀ from r²SCAN, without spin–orbit coupling, on the host's own cell, with a k-mesh of 3×3×3, and on the defect's closed shells, with the supercell's 48 sites and one k-point. A closed shell's quasiparticle gives the level with the atoms held, and our own code corrects that for the cell's size, taking its charge as a point. VASP's energy of the relaxation that follows is added where an electron leaves, and subtracted where one arrives. A level that takes several electrons at once is the mean of its steps. These levels weren't converged in the cell's size or checked against measurements, and a d or f level can depend strongly on the functional from which G₀W₀ starts.", "host's_gap_eV": 2.5, "levels": {"(−1/−2)": {"r²SCAN's_level_as_percent_of_HSE06's_gap": 56, "G₀W₀'s_level_above_its_valence_band_eV": 1.32, "as_percent_of_its_gap": 53, "steps": [{"from_charge": -2, "to_charge": -1, "G₀W₀'s_level_with_the_atoms_held_eV": 1.05, "r²SCAN's_relaxation_energy_eV": 0.17, "change_in_a_larger_supercell_eV": 0.09}]}}}}, "HSE06": {"method": {"name": "HSE06 supercell at one k-point, with the atoms relaxed from where r²SCAN left them after a search in PBEsol, and corrected for its size, with r²SCAN's changes of energy in a larger supercell of 96 atoms", "program": "Our DFT code, after the semilocal runs in VASP 6.6.1, with our own scripts for the search, the relaxations and the size correction", "known_error": "As it's run here, against 33 measured levels of 4d and 5d metals on a site (21 in Si or Ge), this method was 0.12 eV off on average, or 10% of the gap (32% at worst), and mostly too high, where guessing mid-gap is 26% off. Any that it didn't find in the gap (6) count as at its edge. That passed our mark. The tests of the method as it's run here weren't blind: the calculation, and our rules for which values count, were refined after results on those cases had been seen, though nothing was fitted to them."}, "values": {"host_band_gap_eV": 2.29, "stable_charges": [1, 0, -1, -2], "transition_levels": [{"charges": "+1/0", "above_valence_band_eV": 0.08, "below_conduction_band_eV": 2.21}, {"charges": "0/-1", "above_valence_band_eV": 0.68, "below_conduction_band_eV": 1.61}, {"charges": "-1/-2", "above_valence_band_eV": 1.19, "below_conduction_band_eV": 1.1}], "capture_of_a_carrier": {"charge_before": -2, "captures": "hole", "zero_phonon_line_eV": 1.19, "relaxation_energy_eV": 0.19, "mean_phonon_energy_meV": 31, "huang_rhys_factor": 6.3, "classical_barrier_to_nonradiative_capture_eV": 1.28, "emission_peak_if_radiative_eV": 1.0, "emission_width_at_300_K_eV": 0.25}}}, "DD-RSH-CAM": {"method": {"name": "DD-RSH-CAM supercell at one k-point, with the atoms relaxed from where r²SCAN left them after a search in PBEsol, and corrected for its size, with r²SCAN's changes of energy in a larger supercell of 96 atoms", "program": "Our DFT code, after the semilocal runs in VASP 6.6.1, with our own scripts for the search, the relaxations and the size correction", "known_error": "As it's run here, against 31 measured levels of 4d and 5d metals on a site (21 in Si or Ge), this method was 0.17 eV off on average, or 13% of the gap (32% at worst), and mostly too high, where guessing mid-gap is 25% off. Any that it didn't find in the gap (6) count as at its edge. That passed our mark. It gave no value for 2 more. The tests of the method as it's run here weren't blind: the calculation, and our rules for which values count, were refined after results on those cases had been seen, though nothing was fitted to them."}, "values": {"host_band_gap_eV": 2.37, "stable_charges": [1, 0, -1, -2], "transition_levels": [{"charges": "+1/0", "above_valence_band_eV": 0.18, "below_conduction_band_eV": 2.19}, {"charges": "0/-1", "above_valence_band_eV": 0.76, "below_conduction_band_eV": 1.61}, {"charges": "-1/-2", "above_valence_band_eV": 1.25, "below_conduction_band_eV": 1.13}], "capture_of_a_carrier": {"charge_before": -2, "captures": "hole", "zero_phonon_line_eV": 1.25, "relaxation_energy_eV": 0.18, "mean_phonon_energy_meV": 31, "huang_rhys_factor": 5.9, "classical_barrier_to_nonradiative_capture_eV": 1.54, "emission_peak_if_radiative_eV": 1.06, "emission_width_at_300_K_eV": 0.24}}}}, "agreement": "The functionals r²SCAN, HSE06 and DD-RSH-CAM agree that this defect can turn positive (a donor level) or negative (an acceptor level), and that it is stable at a charge of +1, 0, −1 and −2. A level counts here however deep it is, and needn't dope the crystal. Of the levels that can be compared, (+1/0) differs most: r²SCAN, HSE06 and DD-RSH-CAM put it 7%, 3% and 8% of the way up their gaps, and differ by 5% of the gap. These results aren't independent: the hybrids start from r²SCAN's structures and spins, or from each other's, and try no other charge, and r²SCAN takes HSE06's band edges.", "formation_energy_from_the_elements_in_mid_gap": {"about": "The guest comes from its element at 0 K, and any atom that it replaces returns to its own, so no compound limits their chemical potentials. The Fermi level is in the middle of HSE06's gap, and each method has its own lowest charge there. The elements have r²SCAN's structures and magnetic orders in each method, but for weak moments and moves worth under 0.05 eV, and any change that r²SCAN found in a larger supercell is added in each. Unless it's noted otherwise, the r²SCAN and rev-vdW-DF2 values are VASP's, shifted by our DFT code's difference from it on single points in r²SCAN. The HSE06 value comes from the same code and supercells as its levels, with no dispersion forces. The rev-vdW-DF2 value comes from single points in VASP on r²SCAN's structures and spins, at each charge within 0.5 eV of the lowest in r²SCAN. HSE06's and rev-vdW-DF2's formation energies haven't been checked against measurements.", "r²SCAN": {"program": "VASP, shifted towards our DFT code", "charge": -1, "energy_eV": 2.25}, "HSE06": {"program": "our DFT code", "charge": -1, "energy_eV": 2.38, "by_charge_with_fermi_level_at_valence_band_top_eV": {"+1": 2.76, "0": 2.84, "−1": 3.52, "−2": 4.71}}, "rev-vdW-DF2": {"program": "VASP, shifted towards our DFT code", "charge": -1, "energy_eV": 2.07}, "agreement": {"on_the_sign": "they agree", "spread_eV": 0.31, "spread_as_percent_of_the_mean_size": 14}}, "explaining_quantities": {"about": "These are for the first supercell, and the charges that came out stable, except those whose energy is only an estimate. Each functional relaxes from the last one's structure, and stops once it's predicted to gain under 8 meV more (16 in r²SCAN, after its first step), so distances may be a few hundredths of an Å off its own minimum, or still the last one's. One k-point can split bonds that should be equal, by as much as 6% for a soft centre in a narrow gap, and so a splitting of that size doesn't show a real distortion. A guest's move off its site may be false too. Orbitals are Kohn–Sham ones at the supercell's one k-point, which misses the band edges, and count from that functional's own valence-band top with no correction for the cell's charge, so they aren't transition levels. The nearest atoms needn't all be bonded.", "host_band_edges_on_r²SCAN's_structure_with_the_mean_potentials_aligned": {"r²SCAN": {"valence_band_top_eV": 0.0, "conduction_band_bottom_eV": 1.89}, "HSE06": {"valence_band_top_eV": -0.26, "conduction_band_bottom_eV": 2.03}}, "host_static_permittivity_in_r²SCAN_principal_values": [10.9, 10.9, 10.9], "r²SCAN": {"moments_and_shares": "within VASP's atomic spheres", "nearest_atoms_of_the_replaced_atom_Å": {"P": [2.36, 2.36, 2.36, 2.36]}, "by_charge": {"+1": {"is_settled": false, "nearest_atoms_Å": {"P": [2.43, 2.44, 2.44, 2.44]}, "guest_off_its_site_Å": 0.01, "largest_move_of_a_host_atom_Å": 0.08, "the_cell's_moment_μB": 3, "moment_on_the_guest_μB": 0.44, "highest_filled_orbital": {"eV": -0.38, "percent_on_the_guest": 19}, "lowest_empty_orbital": {"eV": 0.04, "percent_on_the_guest": 28}}, "0": {"is_settled": false, "nearest_atoms_Å": {"P": [2.39, 2.39, 2.48, 2.47]}, "guest_off_its_site_Å": 0.15, "largest_move_of_a_host_atom_Å": 0.14, "the_cell's_moment_μB": 2, "moment_on_the_guest_μB": 0.33, "highest_filled_orbital": {"eV": -0.09, "percent_on_the_guest": 27}, "lowest_empty_orbital": {"eV": 0.36, "percent_on_the_guest": 30}}, "-1": {"nearest_atoms_Å": {"P": [2.41, 2.42, 2.43, 2.43]}, "guest_off_its_site_Å": 0.02, "largest_move_of_a_host_atom_Å": 0.1, "the_cell's_moment_μB": 1, "moment_on_the_guest_μB": 0.19, "highest_filled_orbital": {"eV": 0.23, "percent_on_the_guest": 32}, "lowest_empty_orbital": {"eV": 0.57, "percent_on_the_guest": 36}}, "-2": {"nearest_atoms_Å": {"P": [2.41, 2.42, 2.42, 2.43]}, "guest_off_its_site_Å": 0.02, "largest_move_of_a_host_atom_Å": 0.06, "the_cell's_moment_μB": 0, "highest_filled_orbital": {"eV": 0.49, "percent_on_the_guest": 37}, "lowest_empty_orbital": {"eV": 2.24, "percent_on_the_guest": 2}}}}, "HSE06": {"moments_and_shares": "Hirshfeld's and Voronoi's, in our DFT code", "nearest_atoms_of_the_replaced_atom_Å": {"P": [2.36, 2.36, 2.36, 2.36]}, "by_charge": {"+1": {"no_atom_moved_in_this_functional": true, "nearest_atoms_Å": {"P": [2.43, 2.44, 2.44, 2.44]}, "guest_off_its_site_Å": 0.01, "largest_move_of_a_host_atom_Å": 0.08, "the_cell's_moment_μB": 3, "moment_on_the_guest_μB": 0.61, "highest_filled_orbital": {"eV": -0.45, "percent_on_the_guest": 11}, "lowest_empty_orbital": {"eV": 0.41, "percent_on_the_guest": 19}}, "0": {"no_atom_moved_in_this_functional": true, "nearest_atoms_Å": {"P": [2.39, 2.39, 2.48, 2.47]}, "guest_off_its_site_Å": 0.15, "largest_move_of_a_host_atom_Å": 0.14, "the_cell's_moment_μB": 2, "moment_on_the_guest_μB": 0.45, "highest_filled_orbital": {"eV": -0.13, "percent_on_the_guest": 17}, "lowest_empty_orbital": {"eV": 0.74, "percent_on_the_guest": 20}}, "-1": {"no_atom_moved_in_this_functional": true, "nearest_atoms_Å": {"P": [2.41, 2.42, 2.43, 2.43]}, "guest_off_its_site_Å": 0.02, "largest_move_of_a_host_atom_Å": 0.1, "the_cell's_moment_μB": 1, "moment_on_the_guest_μB": 0.26, "highest_filled_orbital": {"eV": 0.19, "percent_on_the_guest": 19}, "lowest_empty_orbital": {"eV": 0.97, "percent_on_the_guest": 24}}, "-2": {"nearest_atoms_Å": {"P": [2.41, 2.41, 2.42, 2.42]}, "guest_off_its_site_Å": 0.01, "largest_move_of_a_host_atom_Å": 0.06, "the_cell's_moment_μB": 0, "highest_filled_orbital": {"eV": 0.42, "percent_on_the_guest": 23}, "lowest_empty_orbital": {"eV": 2.66, "percent_on_the_guest": 1}}}}, "DD-RSH-CAM": {"moments_and_shares": "Hirshfeld's and Voronoi's, in our DFT code", "nearest_atoms_of_the_replaced_atom_Å": {"P": [2.37, 2.37, 2.37, 2.37]}, "by_charge": {"+1": {"no_atom_moved_in_this_functional": true, "nearest_atoms_Å": {"P": [2.44, 2.44, 2.44, 2.44]}, "guest_off_its_site_Å": 0.01, "largest_move_of_a_host_atom_Å": 0.08, "the_cell's_moment_μB": 3, "moment_on_the_guest_μB": 0.58, "highest_filled_orbital": {"eV": -0.44, "percent_on_the_guest": 10}, "lowest_empty_orbital": {"eV": 0.58, "percent_on_the_guest": 18}}, "0": {"nearest_atoms_Å": {"P": [2.38, 2.39, 2.48, 2.48]}, "guest_off_its_site_Å": 0.16, "largest_move_of_a_host_atom_Å": 0.15, "the_cell's_moment_μB": 2, "moment_on_the_guest_μB": 0.42, "highest_filled_orbital": {"eV": -0.12, "percent_on_the_guest": 15}, "lowest_empty_orbital": {"eV": 0.89, "percent_on_the_guest": 19}}, "-1": {"no_atom_moved_in_this_functional": true, "nearest_atoms_Å": {"P": [2.42, 2.42, 2.43, 2.43]}, "guest_off_its_site_Å": 0.02, "largest_move_of_a_host_atom_Å": 0.1, "the_cell's_moment_μB": 1, "moment_on_the_guest_μB": 0.24, "highest_filled_orbital": {"eV": 0.21, "percent_on_the_guest": 18}, "lowest_empty_orbital": {"eV": 1.1, "percent_on_the_guest": 22}}, "-2": {"nearest_atoms_Å": {"P": [2.41, 2.42, 2.43, 2.43]}, "guest_off_its_site_Å": 0.01, "largest_move_of_a_host_atom_Å": 0.06, "the_cell's_moment_μB": 0, "highest_filled_orbital": {"eV": 0.41, "percent_on_the_guest": 20}, "lowest_empty_orbital": {"eV": 2.78, "percent_on_the_guest": 1}}}}}, "structure": {"host": {"relaxed_in": "r²SCAN", "relaxed_by": "our DFT code", "cell": {"a": 5.459}, "sites": [["Ga", "3c", 0, 0.5, 0.5], ["Al", "1a", 0, 0, 0], ["P", "4e", 0.25, 0.25, 0.25]], "starting_structure": "an ordered model of a disordered alloy, made by putting other elements into a structure from the Materials Project or the Crystallography Open Database and relaxing it with the learned potential PET-OMat"}, "defect_in_r²SCAN": {"supercell_vectors_Å": [[-5.459, -5.459, 5.459], [-5.459, 5.459, 5.459], [-5.459, 0.0, -10.919]], "the_16_nearest_atoms_from_the_guest_by_charge_Å": {"+1, not settled": [["P", 1.42, 1.4, 1.4], ["P", 1.41, -1.4, -1.4], ["P", -1.41, 1.4, -1.41], ["P", -1.42, -1.41, 1.4], ["Al", 0.03, -2.74, 2.73], ["Al", -0.03, -2.74, -2.74], ["Al", -0.02, 2.74, 2.74], ["Ga", -2.74, -2.75, -0.03], ["Ga", -2.75, 0.02, 2.74], ["Ga", 2.74, -2.75, 0.02], ["Al", 0.02, 2.74, -2.75], ["Ga", 2.75, -0.02, 2.74], ["Ga", -2.75, 2.75, 0.02], ["Ga", -2.75, -0.02, -2.75], ["Ga", 2.75, 0.02, -2.75], ["Ga", 2.76, 2.75, -0.03]], "0, not settled": [["P", 1.47, -1.2, -1.44], ["P", -1.48, -1.2, 1.45], ["P", 1.38, 1.52, 1.38], ["P", -1.4, 1.52, -1.36], ["Al", 0.0, -2.55, -2.72], ["Al", -0.01, -2.55, 2.73], ["Ga", 2.75, -2.57, -0.01], ["Ga", -2.75, -2.56, 0.02], ["Ga", -2.74, 0.14, -2.73], ["Ga", 2.73, 0.14, 2.74], ["Ga", 2.78, 0.15, -2.78], ["Al", 0.01, 2.87, -2.71], ["Ga", -2.79, 0.16, 2.79], ["Al", -0.02, 2.87, 2.73], ["Ga", 2.73, 2.87, -0.01], ["Ga", -2.74, 2.87, 0.02]], "-1": [["P", 1.43, -1.32, -1.43], ["P", -1.44, -1.31, 1.43], ["P", -1.44, 1.34, -1.43], ["P", 1.42, 1.34, 1.44], ["Al", 0.02, -2.68, -2.72], ["Ga", 2.73, -2.68, -0.02], ["Al", -0.02, -2.68, 2.73], ["Ga", -2.73, -2.67, 0.03], ["Ga", 2.71, 2.7, 0.03], ["Al", -0.03, 2.71, -2.71], ["Ga", -2.72, 2.7, -0.02], ["Al", 0.02, 2.71, 2.72], ["Ga", 2.78, -0.01, -2.76], ["Ga", 2.77, 0.03, 2.78], ["Ga", -2.78, 0.03, -2.77], ["Ga", -2.79, -0.01, 2.77]], "-2": [["P", 1.39, -1.39, -1.39], ["P", -1.4, -1.39, 1.4], ["P", 1.39, 1.41, 1.4], ["P", -1.4, 1.41, -1.39], ["Ga", 2.72, -0.04, -2.71], ["Ga", 2.72, 0.06, 2.73], ["Al", -0.04, 2.73, -2.71], ["Al", 0.03, -2.72, -2.72], ["Ga", 2.72, -2.73, -0.05], ["Ga", 2.71, 2.73, 0.04], ["Ga", -2.73, -0.04, 2.72], ["Ga", -2.73, 0.06, -2.72], ["Al", 0.02, 2.73, 2.72], ["Al", -0.05, -2.72, 2.73], ["Ga", -2.73, 2.73, -0.03], ["Ga", -2.74, -2.73, 0.06]]}}}, "notes": {"on all the methods": ["Charges from +4 to −2 were calculated, in a supercell of 48 atoms whose images lie 9.5 Å apart. There, at one mean-value k-point, away from Γ, VASP relaxed 51 defect structures with PBEsol, and then, with r²SCAN, the best at each charge that the defect held. A relaxation stops, often at its first step in the second functional, once it is predicted to gain under 4 meV more in the first or 8 meV in the second (16 after its first step), and that gain is counted. One that runs out of steps may have up to 50 meV left. The size correction (after Kumagai and Oba) uses a static permittivity of 10.9. Of the structures in PBEsol, 24 began from random distortions, at charges of +1, 0, −1 and −2. Where PBEsol left other forms near the best there, the lowest few were relaxed in r²SCAN too. That stage found no clearly lower state that is counted. Since the first supercell's size can decide between close structures, one more of them, at a charge of +1, was relaxed in r²SCAN in a larger one too. No clearly lower state came of that.", "An electron that might trap itself beside it wasn't sought.", "Only the nearest neighbours are listed, so longer bonds may be left out.", "Every value leaves out spin–orbit coupling, which in r²SCAN narrows the host's gap by 0.02 eV (1%). It is strong in the 5d shell of Au, so any level or spin that involves that shell is less sure.", "The host was relaxed with its symmetry kept. On a coarser k-mesh that both codes took, VASP's gap with the supercell's PAW files differs from our DFT code's in HSE06 by +0.000 eV (+0.0%), and in DD-RSH-CAM by +0.007 eV (+0.3%).", "DD-RSH-CAM's share of exact exchange comes from the electronic permittivity in r²SCAN, and wasn't made self-consistent. Fitted to the screening in the random-phase approximation on r²SCAN's bands, its inverse range is 1.25 Å⁻¹.", "The search can still miss a lower structure. In 91 settled defects of a random sample, twelve further random starting structures at each charge that they held lowered the least energy at some Fermi level by over 0.1 eV in 11, in r²SCAN's first supercell. The median of those falls was 0.4 eV (17% of the gap), and the largest 1.9 eV. Counting unstable charges too, 27 of 424 states fell by over 0.1 eV. This record's values include no such further random structures.", "To scale any error here, 0.1 eV is 4.4% of this crystal's gap in HSE06. The tests and other runs of ours that the methods' notes cite mostly used earlier builds of the programs."], "on r²SCAN": ["Aligned by the mean electrostatic potential, HSE06's valence-band top lies 0.26 eV below r²SCAN's, and its conduction-band bottom 0.14 eV above r²SCAN's, whose gap is 1.89 eV with the supercell's settings. Unless it is said below, a deep level stays put while those edges move, so its depth changes by that edge's shift.", "With r²SCAN, VASP also relaxed the states that are stable or nearly so in a larger supercell, of 96 atoms whose images lie 13.4 Å apart, and corrected them likewise. That changed their energies by −0.29 eV at +1, −0.21 eV at 0, −0.13 eV at −1 and −0.03 eV at −2. The results include those changes, while the structures and the relaxation that follows a capture are the first cell's. Any other charge takes the change of the nearest one that was repeated. Counting from the valence-band top, the first cell alone gave (+1/0) at 0.09 eV; (0/−1) at 0.68 eV; (−1/−2) at 1.18 eV. A still larger cell might move the formation energy by up to as much again, either way.", "At a charge of 0, with two unpaired electrons and 61% of the atoms' spin on one Au and two P, it has 4 P at 2.39 to 2.48 Å, where Ga had 4 P at 2.36 Å. At a charge of −1, with one unpaired electron and 33% of the atoms' spin on one Au, it has 4 P at 2.42 Å, where Ga had 4 P at 2.36 Å. At a charge of +1, with three unpaired electrons and 71% of the atoms' spin on one Au and four P, it has 4 P at 2.44 Å, where Ga had 4 P at 2.36 Å. At a charge of −2, it has 4 P at 2.42 Å, where Ga had 4 P at 2.36 Å.", "These energies put the crystal 3 meV per atom above its competing phases of other formulas, which is within the functional's error, so it is taken as level with them, which narrows the chemical potentials' range or fixes them.", "At a charge of −2 the defect can capture a hole from the valence-band top, which frees 1.27 eV. The atoms then move, by 2.1 amu^½ Å in mass-weighted distance, and give 0.17 eV to phonons, so the emission peaks at 1.10 eV. Of that relaxation, 0.05 eV is the correction for the cell's size, mostly for the ions' polarisation beyond it. The motion and its forces are only those within the cell. By the forces that set off that motion, the phonons' mean energy is 29 meV, and so the Huang–Rhys factor is 5.9. That makes the band 0.17 eV wide at half its height in the cold, and 0.23 eV at 300 K. The two states' parabolas cross 1.8 eV up, which is the classical barrier to capture without light. Any error in HSE06's gap passes into these energies. Stiff modes rule the phonons' mean energy, so the Huang–Rhys factor is a lower bound. This isn't the light of a transition within Au's own d or f shells, which wasn't calculated. In our tests of an earlier version of this method in GaN, emission peaks were 0.15 to 0.9 eV too low, or 4 to 26% of its gap.", "Where Au has a partly filled d or f shell, its levels are less sure, since r²SCAN misplaces such a shell. The spin isn't settled, since in the first supercell, with one unpaired electron the charge of +1 lies only about 0.01 eV higher than with three; and with no unpaired electrons the charge of 0 lies only about 0.02 eV higher than with two.", "These numbers aren't settled, and are only for information. With the Fermi level at the valence-band top, the formation energy came out at 4.48 eV at a charge of +4.", "With the Fermi level at the valence-band top, the formation energy is 3.37 eV at a charge of +3. By these runs that charge is never stable, and in a larger cell the defect may not keep it.", "With the Fermi level less than 0.32 eV below the conduction-band bottom its energy is below zero, so it would form until it had pushed the Fermi level back.", "At a charge of +2, where it isn't stable, the last carriers may be the band's own, which only so small a cell holds near the defect. The level (+1/0) lies inside r²SCAN's own valence band, and would leave the gap if it moved with that edge to HSE06's.", "The chemical potentials rest on energies at 0 K in r²SCAN, by our DFT code, of the elements, the host and any competing phases, each relaxed within its symmetry and searched for lower magnetic states in small cells. Those phases were picked from lists of known and predicted crystals by earlier calculations and learned potentials' estimates, so one may have been missed. Unmeasured cells that seem to be only the host with a little of the guest weren't counted.", "The formation energy depends only on the difference between the two chemical potentials, and other pairs may give the same.", "The potentials depend on a compound of which our lists have no measured structure. If it isn't really so stable, the defect would usually cost less."], "on HSE06": ["Our DFT code then relaxed the perfect cell and nine of the defect's structures in HSE06, on the same lattice. The perfect cell's atoms hardly moved. The valence-band top and the gap of 2.29 eV are HSE06's by our DFT code for the crystal's own cell, whose atoms were relaxed likewise, but on a k-mesh and with its symmetry kept. That hardly changed the gap.", "At each structure's end our DFT code searched for a lower electronic state, with the net spin free. The atoms were held in that search, so it can miss a state that is lower only once they have moved. For the states that count it found none more than 0.03 eV lower.", "With r²SCAN, VASP also relaxed the states that are stable or nearly so in a larger supercell, of 96 atoms whose images lie 13.4 Å apart, and corrected them likewise. That changed their energies by −0.29 eV at +1, −0.21 eV at 0, −0.13 eV at −1 and −0.03 eV at −2. HSE06 wasn't run in that cell, and its energies at those charges are given the same changes. Any other charge takes the change of the nearest one that was repeated.", "As the Fermi level rises through the gap, the defect's charge goes from +1 to 0, then −1, then −2. (+1/0) lies 0.08 eV above the valence-band top and 2.21 eV below the conduction-band bottom. (0/−1) lies 0.68 eV above the valence-band top and 1.61 eV below the conduction-band bottom. (−1/−2) lies 1.19 eV above the valence-band top and 1.10 eV below the conduction-band bottom.", "Counting from the valence-band top, the study from r²SCAN's energies, in the same gap, has (+1/0) at 0.16 eV; (0/−1) at 0.76 eV; (−1/−2) at 1.27 eV.", "At a charge of 0, with two unpaired electrons and 54% of the atoms' spin on one Au and two P, it has 4 P at 2.39 to 2.48 Å, where Ga had 4 P at 2.36 Å. At a charge of +1, with three unpaired electrons and 66% of the atoms' spin on one Au and four P, it has 4 P at 2.44 Å, where Ga had 4 P at 2.36 Å. At a charge of −1, with one unpaired electron and 59% of the atoms' spin on one Au and three P, it has 4 P at 2.42 Å, where Ga had 4 P at 2.36 Å. At a charge of −2, it has 4 P at 2.42 Å, where Ga had 4 P at 2.36 Å.", "The defect's own relaxation in HSE06 gained 0.01 eV at +4, 0.01 eV at +3, 0.00 eV at +2, 0.00 eV at +1, 0.00 eV at 0, 0.00 eV at −1 and 0.00 eV at −2.", "At a charge of −2 the defect can capture a hole from the valence-band top, which frees 1.19 eV. The atoms then move, by 2.2 amu^½ Å in mass-weighted distance, and give 0.19 eV to phonons, so the emission peaks at 1.00 eV. Of that relaxation, 0.05 eV is the correction for the cell's size, mostly for the ions' polarisation beyond it. The motion and its forces are only those within the cell. By the forces that set off that motion, the phonons' mean energy is 31 meV, and so the Huang–Rhys factor is 6.3. That makes the band 0.18 eV wide at half its height in the cold, and 0.25 eV at 300 K. The two states' parabolas cross 1.3 eV up, which is the classical barrier to capture without light. Any error in HSE06's gap passes into these energies. Stiff modes rule the phonons' mean energy, so the Huang–Rhys factor is a lower bound. This isn't the light of a transition within Au's own d or f shells, which wasn't calculated. This hybrid's light, as it's calculated here, wasn't checked against measurement.", "Where Au has a partly filled d or f shell, its levels are less sure, since its starting structures and spins come from semilocal functionals, and a hybrid too can misplace such a shell.", "The level (+1/0) lies so near the valence-band top that the charge +1 may not be stable.", "The search can miss holes that are trapped on separate anions, and the hybrid was given a further start for them only where its notes say so, on one choice of atoms. So a state with several holes may lie lower than any here, by some tenths of an eV or more, which would move or add levels on the valence band's side."], "on DD-RSH-CAM": ["Our DFT code then relaxed the perfect cell and nine of the defect's structures in DD-RSH-CAM, on the same lattice. The perfect cell's atoms moved by up to 0.01 Å, which gained 0.01 eV, and the defect's structures were given the same moves beforehand. The valence-band top and the gap of 2.38 eV are DD-RSH-CAM's by our DFT code for the crystal's own cell, whose atoms were relaxed likewise, but on a k-mesh and with its symmetry kept. That widened the gap by 0.01 eV. DD-RSH-CAM's share of exact exchange falls from 100% at short range to 11% at long range, which is the inverse of the crystal's electronic permittivity, and is half way between at 0.4 Å.", "At each structure's end our DFT code searched for a lower electronic state, with the net spin free. The atoms were held in that search, so it can miss a state that is lower only once they have moved. For the states that count it found none more than 0.03 eV lower.", "With r²SCAN, VASP also relaxed the states that are stable or nearly so in a larger supercell, of 96 atoms whose images lie 13.4 Å apart, and corrected them likewise. That changed their energies by −0.29 eV at +1, −0.21 eV at 0, −0.13 eV at −1 and −0.03 eV at −2. DD-RSH-CAM wasn't run in that cell, and its energies at those charges are given the same changes. Any other charge takes the change of the nearest one that was repeated.", "As the Fermi level rises through the gap, the defect's charge goes from +1 to 0, then −1, then −2. (+1/0) lies 0.18 eV above the valence-band top and 2.19 eV below the conduction-band bottom. (0/−1) lies 0.76 eV above the valence-band top and 1.61 eV below the conduction-band bottom. (−1/−2) lies 1.25 eV above the valence-band top and 1.13 eV below the conduction-band bottom.", "Counting from the valence-band top, the study from r²SCAN's energies, in HSE06's gap of 2.3 eV, has (+1/0) at 0.16 eV; (0/−1) at 0.76 eV; (−1/−2) at 1.27 eV. That puts (+1/0) 2.12 eV, (0/−1) 1.52 eV and (−1/−2) 1.02 eV below HSE06's conduction-band bottom.", "At a charge of 0, with two unpaired electrons and 54% of the atoms' spin on one Au and two P, it has 4 P at 2.38 to 2.48 Å, where Ga had 4 P at 2.37 Å. At a charge of +1, with three unpaired electrons and 66% of the atoms' spin on one Au and four P, it has 4 P at 2.44 Å, where Ga had 4 P at 2.37 Å. At a charge of −1, with one unpaired electron and 69% of the atoms' spin on one Au and four P, it has 4 P at 2.42 Å, where Ga had 4 P at 2.37 Å. At a charge of −2, it has 4 P at 2.42 Å, where Ga had 4 P at 2.37 Å.", "The defect's own relaxation in DD-RSH-CAM gained 0.01 eV at +4, 0.01 eV at +3, 0.00 eV at +2, 0.00 eV at +1, 0.00 eV at 0, 0.00 eV at −1 and 0.00 eV at −2.", "At a charge of −2 the defect can capture a hole from the valence-band top, which frees 1.25 eV. The atoms then move, by 2.3 amu^½ Å in mass-weighted distance, and give 0.18 eV to phonons, so the emission peaks at 1.06 eV. Of that relaxation, 0.05 eV is the correction for the cell's size, mostly for the ions' polarisation beyond it. The motion and its forces are only those within the cell. By the forces that set off that motion, the phonons' mean energy is 31 meV, and so the Huang–Rhys factor is 5.9. That makes the band 0.18 eV wide at half its height in the cold, and 0.24 eV at 300 K. The two states' parabolas cross 1.5 eV up, which is the classical barrier to capture without light. Any error in DD-RSH-CAM's gap passes into these energies. Stiff modes rule the phonons' mean energy, so the Huang–Rhys factor is a lower bound. This isn't the light of a transition within Au's own d or f shells, which wasn't calculated. This hybrid's light, as it's calculated here, wasn't checked against measurement.", "Where Au has a partly filled d or f shell, its levels are less sure, since its starting structures and spins come from semilocal functionals, and a hybrid too can misplace such a shell.", "The search can miss holes that are trapped on separate anions, and the hybrid was given a further start for them only where its notes say so, on one choice of atoms. So a state with several holes may lie lower than any here, by some tenths of an eV or more, which would move or add levels on the valence band's side."]}, "run_times": ["HSE06 single point, with a search for lower states, in our DFT code, 2 runs (48 atoms): 89 to 1,339 s each on 8 vCPUs (Intel Xeon).", "HSE06 relaxation, with a search for lower states, in our DFT code, 11 runs (48 atoms): 38 to 952 s each on 8 vCPUs (AMD EPYC, Intel Xeon).", "HSE06 band edges of the host in our DFT code, 2 runs (8 atoms): 6 to 7 s each on 16 vCPUs (AMD EPYC, Intel Xeon).", "HSE06 relaxation of the host's own cell in our DFT code (8 atoms): 9 s on 8 vCPUs (AMD EPYC).", "DD-RSH-CAM single point, with a search for lower states, in our DFT code, 2 runs (48 atoms): 272 to 366 s each on 8 vCPUs (AMD EPYC, Intel Xeon).", "DD-RSH-CAM relaxation, with a search for lower states, in our DFT code, 11 runs (48 atoms): 174 to 789 s each on 8 vCPUs (AMD EPYC, Intel Xeon).", "DD-RSH-CAM band edges of the host in our DFT code, 2 runs (8 atoms): 9 s each on 16 vCPUs (AMD EPYC).", "DD-RSH-CAM relaxation of the host's own cell in our DFT code (8 atoms): 35 s on 8 vCPUs (Intel Xeon).", "HSE06 single point of a reference in our DFT code, 2 runs (1 to 4 atoms): 9 to 31 s each on 8 vCPUs (AMD EPYC).", "r²SCAN single point, with a search for lower states, in our DFT code, 5 runs (48 atoms): 24 to 105 s each on 8 vCPUs (AMD EPYC, Intel Xeon).", "r²SCAN single point of a reference in our DFT code, 2 runs (1 to 4 atoms): 3 s each on 8 vCPUs (AMD EPYC).", "G₀W₀ of the host in our DFT code (8 atoms): 7 s on 16 vCPUs (Intel Xeon).", "G₀W₀ of a doped supercell in our DFT code (48 atoms): 92 s on 16 vCPUs (AMD EPYC)."]}